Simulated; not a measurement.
{"formula": "Ru2FeSi", "space_group": "P4/mmm", "property": "relaxed structure and formation energy", "method": {"name": "r²SCAN", "program": "dft", "known_error": "On magnetic metals in our tests, it missed measured formation enthalpies by 0.08 eV per atom and volumes by 2% on average. Its competing phases and elements may have used any of our builds. Put on one zero, their energies agreed within 0.13 meV per atom in nine of ten, but about one magnetic run in fifty ended in another state."}, "notes": ["A learned potential took the relaxation's first steps, and DFT finished it. No distortion of lower symmetry was looked for, except any that an order of spins or orbitals brings, so the crystal may be unstable against one.", "The hull is built from a list of measured and predicted phases of these elements, in the same method. Most of those were relaxed by a learned potential and then loosely by DFT, which in a few left the potential's cell as it was.", "In our tests the cohesive energies of 22 transition metals missed by 0.4 eV per atom on average, and a compound carries its elements' errors in proportion.", "The states at the Fermi level are averaged over about 0.1 eV.", "The formation energy is relative to hcp Ru, ferromagnetic bcc Fe and diamond Si.", "r²SCAN puts the magnetic metals Cr, Fe and Co too low in energy beside many of their compounds, so one that has been made can seem unstable, most of all where that element is among its competing phases. In our tests, the formation energies of CoSb, Co₂P, Zr₂Co, HfCo₂, FeGe, FeSi and Cr₃Si lay about 0.1 to 0.2 eV per atom above measured ones, but those of Pt's alloys with Cr or Fe (CrPt₃, FePt, FePt₃ and Fe₃Pt) lay about as far below.", "r²SCAN can give a metal moments that are too large, or that the real one lacks, and can choose the wrong order."], "structure": {"cell": {"a": 4.139, "c": 2.943}, "sites": [["Ru", "2e", 0, 0.5, 0.5], ["Fe", "1a", 0, 0, 0], ["Si", "1c", 0.5, 0.5, 0]], "relaxed_in": "r²SCAN", "before_relaxation": {"source": "a calculated one from the Open Quantum Materials Database", "space_group": "P4/mmm", "cell": {"a": 4.162, "c": 2.944}, "sites": [["Ru", "2e", 0, 0.5, 0.5], ["Fe", "1a", 0, 0, 0], ["Si", "1c", 0.5, 0.5, 0]]}}, "values": {"formation_energy_eV_per_atom": -0.42, "energy_above_hull_meV_per_atom": 36, "cohesive_energy_eV_per_atom": 5.9, "band_gap_eV": 0.0, "states_at_fermi_level_per_eV_per_atom": 0.44, "unenhanced_sommerfeld_coefficient_mJ_per_K2_per_mol_of_atoms": 1.03, "density_g_per_cm3": 9.42, "volume_Å3_per_atom": 12.6, "magnetic_order": "antiferromagnetic", "kind_of_order_is_decided_in_this_method": true, "net_moment_μB_per_formula_unit": 0.0, "dimensions_of_bonding": 3, "is_polar": false, "nearest_neighbours_Å": {"Ru–Fe": 2.54, "Ru–Si": 2.54}, "neighbours": {"Ru": "4 Fe at 2.54 Å, 4 Si at 2.54 Å and 6 Ru (4 at 2.93 and 2 at 2.94 Å)", "Fe": "8 Ru at 2.54 Å, 4 Si at 2.93 Å and 2 Fe at 2.94 Å", "Si": "8 Ru at 2.54 Å, 4 Fe at 2.93 Å and 2 Si at 2.94 Å"}, "lowest_mixture_of_other_formulas": [{"formula": "FeRu4Si3", "space_group": "Im-3m", "share_of_atoms": 0.667, "formation_energy_eV_per_atom": -0.571, "structure_is_from": "our own calculations"}, {"formula": "Fe", "share_of_atoms": 0.167}, {"formula": "Ru", "share_of_atoms": 0.167}], "energy_above_that_mixture_meV_per_atom": -40}, "notes_on_the_results": {"notes": ["The crystal lies 36 meV per atom above another structure of this formula, one from the Materials Project in space group Fm-3m. That structure has a formation energy of −0.456 eV per atom and 12.7 Å³ per atom, and is listed with 4 atoms in its primitive cell. On its own mesh of k-points, that structure's gap is zero in r²SCAN. The Materials Project or the COD lists a sample in that space group."]}, "run_times": {"relaxation_and_ground_state": ["The learned potential PET-OMat, first guess at the structure, which DFT may not use (4 atoms): 9 s on 4 vCPUs (Intel Xeon).", "r²SCAN single point, 13 runs: from 5 s (4 atoms, 160 k-points, spin-polarised) to 31 s (16 atoms, 245 k-points, spin-polarised, light settings) on 4 vCPUs (AMD EPYC), summing to 3.2 min.", "r²SCAN single point, 4 runs (spin-polarised): from 9 s (16 atoms, 256 k-points, light settings) to 27 s (16 atoms, 1,024 k-points) on 16 vCPUs (AMD EPYC), summing to 63 s.", "r²SCAN relaxation (4 atoms, 784 k-points, spin-polarised, 5 steps): 13 s on 4 vCPUs (AMD EPYC).", "r²SCAN relaxation, 3 runs (spin-polarised): from 10 s (4 atoms, 4,096 k-points, 5 steps) to 25 s (8 atoms, 2,048 k-points, 4 steps) on 16 vCPUs (AMD EPYC), summing to 52 s.", "r²SCAN single point with band energies (8 atoms, 2,048 k-points, bands at 213 k-points, spin-polarised): 16 s on 16 vCPUs (AMD EPYC).", "Together these used 49 vCPU-minutes."]}}